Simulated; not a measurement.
{"formula": "Y3GaO", "space_group": "Cmcm", "property": "magnetic moments under pressure", "method": {"name": "r²SCAN, from cells of slightly less and more volume with the shape and atoms relaxed, at 0 K", "program": "dft", "known_error": "In our tests of r²SCAN on three strongly magnetic metals, the net moment's fall with pressure was within 12% of the measured one in two of them, but three times too small in YFe₂, and in 29 crystals whose d ln m/d ln V was 1 or more, another meta-GGA found no magnetic order in half, and typically differed by a factor of two in the rest."}, "caution": "The crystal's structure or ground state is in some doubt; see the notes after the results.", "structure": {"cell": {"a": 3.669, "b": 12.217, "c": 9.404}, "sites": [["Y", "4c", 0, 0.0533, 0.25], ["Y", "8f", 0, 0.3714, 0.0498], ["Ga", "4c", 0, 0.7472, 0.25], ["O", "4a", 0, 0, 0]], "relaxed_in": "r²SCAN", "starting_structure": "a calculated one from the Alexandria database"}, "values": {"log_moment_slope_with_log_volume": -0.74, "hydrostatic_bulk_modulus_GPa": 85.1}, "ground_state": {"method": "r²SCAN", "program": "dft", "energy_above_hull_meV_per_atom": 36, "magnetic_order": "antiferromagnetic"}, "notes_on_the_results": {"notes": ["With 2% less and more volume (steps of 0.02 in ln V), and the shape and atoms relaxed, in the same magnetic order, the pressure changes by +1.77 and −1.63 GPa, which is a bulk modulus of 85.1 GPa. Each 1% of volume changes a by 0.35%, b by 0.37% and c by 0.27%.", "The integral of the spin density's size, which is 0.25 μB per atom, changes by +1.21% when squeezed and by −1.76% when stretched, so d ln m/d ln V is −0.74.", "The remaining notes are on the crystal's structure and ground state.", "Only some starts reach its moments, and DFT often gives such a metal moments that the real one lacks, so this one's may not be real."]}, "run_times": {"this_property": ["r²SCAN relaxation in a fixed cell, 8 runs (20 atoms, 216 k-points, spin-polarised): from 35 s (2 steps) to 57 s (3 steps) on 16 vCPUs (AMD EPYC), summing to 6.1 min."]}}